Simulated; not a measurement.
{"formula": "SmRh4B4", "space_group": "P4_2/nmc", "property": "shifts of the vibrations at Γ with pressure", "method": {"name": "harmonic modes at Γ, from force constants by perturbation theory in r²SCAN, in cells with 2% less and more volume, with the shape and atoms relaxed", "program": "Our DFT code, with our own scripts for the modes and their slopes", "known_error": "In our only test on a metal, Sb, the slope was nearly twice the measured one, while in 14 insulators without moments, half of 62 measured slopes, all under 10 cm⁻¹ per GPa, were met within 0.4."}, "notes": ["A Grüneisen parameter is −d ln ν/d ln V, and a slope is that times the frequency over the bulk modulus, both at zero pressure and 0 K.", "In our tests, two codes' Grüneisen parameters differed by up to 0.15 for lines above 170 cm⁻¹, and mostly by up to 0.4 for those from 90 to 150, and none under 90 was compared. For a line near 90 cm⁻¹ that pressure softens fast, they were −5.9 and −4.4.", "In our tests on 20 non-magnetic metals in r²SCAN, 1.5 times the k-points along each axis changed the highest line's Grüneisen parameter by 3% or less in 18, and by 10 and 14% in the other two.", "The k-points can move a metal's low modes far: in our tests a denser mesh raised one by half in one metal, and made a large imaginary one real in another.", "Our tests of these vibrations against measurement had no crystal with a partly filled 4f shell in the core.", "The remaining notes are on the crystal's structure and ground state.", "A real form can lie above another if it is made at high pressure or temperature. DFT can also misrank two forms, as r²SCAN puts rutile above anatase, and hcp Co above bcc.", "Sm is calculated as trivalent, with its 4f electrons held in the core, so their moment and levels are left out. Its PAW file is pslibrary's, regenerated with an added f projector that was set by agreement with VASP."], "caution": "Some of these results are doubtful; see the notes after them.", "structure": {"origin_choice": 2, "cell": {"a": 5.327, "c": 7.465}, "sites": [["Sm", "2a", 0.75, 0.25, 0.75], ["Rh", "8g", 0.25, 0.5017, 0.6061], ["B", "8g", 0.25, 0.0804, 0.9018]], "relaxed_in": "r²SCAN", "starting_structure": "a calculated one from the Materials Project"}, "values": {"highest_mode_slope_cm-1_per_GPa": 6.1, "highest_mode_gruneisen_parameter": 1.99, "least_gruneisen_parameter_of_modes_from_50_cm-1": 0.5, "modes": [{"frequency_cm-1": 76, "symmetry": "Eg", "allowed_in": "Raman", "gruneisen_parameter": 0.5, "slope_cm-1_per_GPa": 0.2, "kinetic_energy_and_motion": "Rh 48%, Sm 47%"}, {"frequency_cm-1": 99, "symmetry": "A2g", "allowed_in": "neither Raman nor infrared", "gruneisen_parameter": 1.1, "slope_cm-1_per_GPa": 0.5, "kinetic_energy_and_motion": "Rh 98%"}, {"frequency_cm-1": 104, "symmetry": "Eu", "allowed_in": "infrared", "gruneisen_parameter": 1.0, "slope_cm-1_per_GPa": 0.5, "kinetic_energy_and_motion": "Rh 94%"}, {"frequency_cm-1": 116, "symmetry": "Eg", "allowed_in": "Raman", "gruneisen_parameter": 1.5, "slope_cm-1_per_GPa": 0.7, "kinetic_energy_and_motion": "Rh 70%, Sm 28%"}, {"frequency_cm-1": 119, "symmetry": "B1g", "allowed_in": "Raman", "gruneisen_parameter": 2.1, "slope_cm-1_per_GPa": 1.0, "kinetic_energy_and_motion": "Sm 72%, Rh 28%"}, {"frequency_cm-1": 121, "symmetry": "Eu", "allowed_in": "infrared", "gruneisen_parameter": 2.4, "slope_cm-1_per_GPa": 1.2, "kinetic_energy_and_motion": "Sm 70%, Rh 29%"}, {"frequency_cm-1": 127, "symmetry": "Eg", "allowed_in": "Raman", "gruneisen_parameter": 2.2, "slope_cm-1_per_GPa": 1.2, "kinetic_energy_and_motion": "Rh 79%, Sm 18%"}, {"frequency_cm-1": 131, "symmetry": "B1u", "allowed_in": "neither Raman nor infrared", "gruneisen_parameter": 2.2, "slope_cm-1_per_GPa": 1.2, "kinetic_energy_and_motion": "Rh 100%"}, {"frequency_cm-1": 141, "symmetry": "B2g", "allowed_in": "Raman", "gruneisen_parameter": 1.3, "slope_cm-1_per_GPa": 0.8, "kinetic_energy_and_motion": "Rh 99%"}, {"frequency_cm-1": 144, "symmetry": "A1u", "allowed_in": "neither Raman nor infrared", "gruneisen_parameter": 2.2, "slope_cm-1_per_GPa": 1.3, "kinetic_energy_and_motion": "Rh 100%"}, {"frequency_cm-1": 151, "symmetry": "A2u", "allowed_in": "infrared", "gruneisen_parameter": 2.0, "slope_cm-1_per_GPa": 1.3, "kinetic_energy_and_motion": "Sm 74%, Rh 25%"}, {"frequency_cm-1": 156, "symmetry": "Eu", "allowed_in": "infrared", "gruneisen_parameter": 1.8, "slope_cm-1_per_GPa": 1.1, "kinetic_energy_and_motion": "Rh 93%"}, {"frequency_cm-1": 158, "symmetry": "B1g", "allowed_in": "Raman", "gruneisen_parameter": 2.7, "slope_cm-1_per_GPa": 1.8, "kinetic_energy_and_motion": "Rh 72%, Sm 26%"}, {"frequency_cm-1": 167, "symmetry": "A1g", "allowed_in": "Raman", "gruneisen_parameter": 1.3, "slope_cm-1_per_GPa": 0.9, "kinetic_energy_and_motion": "Rh 94%"}, {"frequency_cm-1": 169, "symmetry": "Eg", "allowed_in": "Raman", "gruneisen_parameter": 2.1, "slope_cm-1_per_GPa": 1.5, "kinetic_energy_and_motion": "Rh 90%"}, {"frequency_cm-1": 172, "symmetry": "B2u", "allowed_in": "neither Raman nor infrared", "gruneisen_parameter": 3.03, "slope_cm-1_per_GPa": 2.2, "kinetic_energy_and_motion": "Rh 99%"}, {"frequency_cm-1": 284, "symmetry": "B1g", "allowed_in": "Raman", "gruneisen_parameter": 1.61, "slope_cm-1_per_GPa": 1.9, "kinetic_energy_and_motion": "Rh 97%"}, {"frequency_cm-1": 288, "symmetry": "A1g", "allowed_in": "Raman", "gruneisen_parameter": 1.73, "slope_cm-1_per_GPa": 2.1, "kinetic_energy_and_motion": "Rh 98%"}, {"frequency_cm-1": 289, "symmetry": "A2u", "allowed_in": "infrared", "gruneisen_parameter": 1.67, "slope_cm-1_per_GPa": 2.0, "kinetic_energy_and_motion": "Rh 96%"}, {"frequency_cm-1": 295, "symmetry": "B2u", "allowed_in": "neither Raman nor infrared", "gruneisen_parameter": 1.61, "slope_cm-1_per_GPa": 2.0, "kinetic_energy_and_motion": "Rh 98%"}, {"frequency_cm-1": 322, "symmetry": "Eg", "allowed_in": "Raman", "gruneisen_parameter": 1.84, "slope_cm-1_per_GPa": 2.5, "kinetic_energy_and_motion": "B 91%; stretches Rh–B"}, {"frequency_cm-1": 326, "symmetry": "Eu", "allowed_in": "infrared", "gruneisen_parameter": 1.72, "slope_cm-1_per_GPa": 2.3, "kinetic_energy_and_motion": "B 95%; turns B₂ groups"}, {"frequency_cm-1": 381, "symmetry": "Eu", "allowed_in": "infrared", "gruneisen_parameter": 2.26, "slope_cm-1_per_GPa": 3.6, "kinetic_energy_and_motion": "B 92%; shifts B₂ groups"}, {"frequency_cm-1": 383, "symmetry": "B1u", "allowed_in": "neither Raman nor infrared", "gruneisen_parameter": 1.76, "slope_cm-1_per_GPa": 2.8, "kinetic_energy_and_motion": "B 100%; turns B₂ groups"}, {"frequency_cm-1": 412, "symmetry": "A1u", "allowed_in": "neither Raman nor infrared", "gruneisen_parameter": 1.66, "slope_cm-1_per_GPa": 2.9, "kinetic_energy_and_motion": "B 100%; turns B₂ groups"}, {"frequency_cm-1": 414, "symmetry": "A2u", "allowed_in": "infrared", "gruneisen_parameter": 2.61, "slope_cm-1_per_GPa": 4.5, "kinetic_energy_and_motion": "B 89%; shifts B₂ groups"}, {"frequency_cm-1": 421, "symmetry": "A1g", "allowed_in": "Raman", "gruneisen_parameter": 2.57, "slope_cm-1_per_GPa": 4.5, "kinetic_energy_and_motion": "B 94%; shifts B₂ groups"}, {"frequency_cm-1": 425, "symmetry": "B2u", "allowed_in": "neither Raman nor infrared", "gruneisen_parameter": 2.48, "slope_cm-1_per_GPa": 4.4, "kinetic_energy_and_motion": "B 98%; shifts B₂ groups"}, {"frequency_cm-1": 434, "symmetry": "A2g", "allowed_in": "neither Raman nor infrared", "gruneisen_parameter": 1.62, "slope_cm-1_per_GPa": 2.9, "kinetic_energy_and_motion": "B 98%; turns B₂ groups"}, {"frequency_cm-1": 447, "symmetry": "B2g", "allowed_in": "Raman", "gruneisen_parameter": 1.55, "slope_cm-1_per_GPa": 2.9, "kinetic_energy_and_motion": "B 99%; turns B₂ groups"}, {"frequency_cm-1": 450, "symmetry": "Eg", "allowed_in": "Raman", "gruneisen_parameter": 2.0, "slope_cm-1_per_GPa": 3.7, "kinetic_energy_and_motion": "B 97%; shifts B₂ groups"}, {"frequency_cm-1": 461, "symmetry": "B1g", "allowed_in": "Raman", "gruneisen_parameter": 2.19, "slope_cm-1_per_GPa": 4.2, "kinetic_energy_and_motion": "B 98%; shifts B₂ groups"}, {"frequency_cm-1": 475, "symmetry": "Eg", "allowed_in": "Raman", "gruneisen_parameter": 2.1, "slope_cm-1_per_GPa": 4.2, "kinetic_energy_and_motion": "B 99%; shifts B₂ groups"}, {"frequency_cm-1": 480, "symmetry": "Eu", "allowed_in": "infrared", "gruneisen_parameter": 2.46, "slope_cm-1_per_GPa": 4.9, "kinetic_energy_and_motion": "B 97%; stretches Rh–B"}, {"frequency_cm-1": 666, "symmetry": "B1g", "allowed_in": "Raman", "gruneisen_parameter": 2.17, "slope_cm-1_per_GPa": 6.0, "kinetic_energy_and_motion": "B 99%; stretches B–B"}, {"frequency_cm-1": 701, "symmetry": "A1g", "allowed_in": "Raman", "gruneisen_parameter": 2.16, "slope_cm-1_per_GPa": 6.3, "kinetic_energy_and_motion": "B 98%; stretches B–B"}, {"frequency_cm-1": 701, "symmetry": "A2u", "allowed_in": "infrared", "gruneisen_parameter": 2.06, "slope_cm-1_per_GPa": 6.0, "kinetic_energy_and_motion": "B 99%; stretches B–B"}, {"frequency_cm-1": 733, "symmetry": "B2u", "allowed_in": "neither Raman nor infrared", "gruneisen_parameter": 1.99, "slope_cm-1_per_GPa": 6.1, "kinetic_energy_and_motion": "B 99%; stretches B–B"}], "bulk_modulus_GPa": 240, "percent_change_of_axes_for_1_percent_of_volume": {"a": 0.33, "c": 0.35}}, "ground_state": {"method": "r²SCAN", "program": "our DFT code", "energy_above_hull_meV_per_atom": 33, "magnetic_order_without_4f_moments": "none"}, "notes_on_the_results": {"notes": ["If it's really a metal, free electrons largely hide the infrared lines.", "A separate calculation of its harmonic spectrum, by frozen waves, found no imaginary mode at its own wavevectors.", "The remaining notes are on the crystal's structure and ground state.", "Another structure of this formula, one built by analogy with a form of SmIr₄B₄, in space group P4_2/n, lies 32 meV per atom below the crystal."]}, "run_times": {"this_property": ["Our DFT code, r²SCAN relaxation in a fixed cell, 5 runs (18 atoms, 400 k-points): from 9 s (3 steps) to 33 s (4 steps) on 16 vCPUs, summing to 1.7 min.", "Our DFT code, r²SCAN DFPT Γ-point phonons with their ground state, 3 runs (18 atoms, 400 k-points): 11 to 37 min each on 16 vCPUs, summing to 82 min.", "Together these used 22 vCPU-hours."]}}